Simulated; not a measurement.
{"formula": "MnAg2Au", "space_group": "I-4m2", "property": "electric field gradients and quadrupole couplings", "method": {"name": "r²SCAN", "program": "dft", "known_error": "In our tests on 74 crystals, none a known magnet or with a U, 83 quadrupole couplings lay typically 10% from the measured ones, but small ones can be far off, and in four salts with nearly degenerate d orbitals Fe's Mössbauer splittings were mostly 1.6 to 3 times too large."}, "notes": ["The gradients are for atoms at rest. Vzz is the tensor's principal value of largest size. A coupling is the size of eQVzz/h, for the isotope's tabulated quadrupole moment Q (Stone, IAEA, INDC(NDS)-0833, 2021). A site's number counts its element's sites in the structure's order. The gradients are calculated with harder PAW data than usual, which can change the gradients at elements other than Au by about a tenth.", "Spin–orbit coupling is left out, which can move the gradients at and beside Au. In our tests it moved some heavy elements' by next to nothing, and Bi's in Bi₂Se₃ by over half.", "The gradients are those of the magnetic state, whose order, uneven filling of the orbitals or slight distortion can give a site a gradient or an asymmetry that the structure's symmetry forbids. Where it makes a site's atoms differ, the largest is given. An NQR line leaves out the hyperfine field of that order, which would split it.", "The remaining notes are on the crystal's structure and ground state.", "r²SCAN can give a metal moments that are too large, or that the real one lacks, and can choose the wrong order."], "caution": "Some of these results are doubtful; see the notes after them.", "structure": {"cell": {"a": 4.149, "c": 7.87}, "sites": [["Mn", "2a", 0, 0, 0], ["Ag", "2b", 0, 0, 0.5], ["Ag", "2c", 0, 0.5, 0.25], ["Au", "2d", 0, 0.5, 0.75]], "relaxed_in": "r²SCAN", "starting_structure": "a calculated one from the Alexandria database"}, "values": {"sites": {"Mn": {"Vzz_1e21_V_per_m2": 0.19, "asymmetry": 0.68, "isotope": "55Mn", "quadrupole_coupling_size_MHz": 1.51, "highest_NQR_line_MHz": 0.423}, "Ag1": {"Vzz_1e21_V_per_m2": -2.34, "asymmetry": 0.17}, "Ag2": {"Vzz_1e21_V_per_m2": 2.66, "asymmetry": 0.09}}}, "ground_state": {"method": "r²SCAN", "program": "dft", "energy_above_hull_meV_per_atom": 77, "magnetic_order": "antiferromagnetic"}, "notes_on_the_results": {"notes": ["At Au, a coarser mesh of k-points changes the gradient by 22%.", "By Löwdin's projections, Au's d orbitals hold 9.75 electrons, and dxy + dx²−y² − (dxz + dyz)/2 − dz² is +0.01, with z along the axis of Vzz. These counts move charge from anions to cations, so they compare only between sites with like neighbours, and to about 0.03 electron. A positive imbalance makes Vzz more positive, but uneven p orbitals, which aren't counted, often outweigh it.", "At Mn, Ag1 and Ag2, a coarser mesh of k-points may change the gradient by up to a quarter, or by 0.04 × 10²¹ V/m² where it is small.", "The remaining notes are on the crystal's structure and ground state.", "In its magnetic order, a distortion strains the crystal by up to 0.4%, which is averaged out in the structure that is given."]}, "run_times": {"this_property": ["r²SCAN single point with electric field gradients, 2 runs (8 atoms, spin-polarised, 800 eV cutoff): 3.5 min (1,512 k-points) and 11 min (3,200 k-points) on 16 vCPUs (Intel Xeon).", "r²SCAN single point (8 atoms, 1,728 k-points, spin-polarised): 3.4 min on 16 vCPUs (Intel Xeon).", "Together these used 4.7 vCPU-hours."]}}